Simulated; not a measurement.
{"formula": "FePaOsO6", "space_group": "C2/c", "property": "refractive index and optical absorption", "method": {"name": "r²SCAN+U by independent particles, moved to HSE06's gap, without excitons, local fields, phonons or spin–orbit coupling", "program": "dft", "known_error": "We have no test on magnets, and in our tests on 54 other crystals with direct gaps over 1.2 eV, it missed the refractive index measured below the gap by 3% on average."}, "notes": ["Spin–orbit coupling, which is left out, may change the gap and this spectrum.", "The onsets share the error of HSE06's gap. In our tests on 44 magnetic insulators of 3d metals, HSE06 missed the measured gap, mostly an edge of absorption, by 0.7 eV on average, and was usually too wide.", "Coordinates of k are in the reciprocal axes of the conventional cell.", "The remaining notes are on the crystal's structure and ground state.", "Few compounds of Pa have been made, so a missing competing phase is likelier than usual.", "The magnetic orders were compared without spin–orbit coupling, which is strong on Os, and can change which is lowest.", "r²SCAN+U can choose the wrong magnetic order, or give one to a crystal that really has none.", "With a U, an order of the d orbitals can distort a crystal far more than it really does."], "caution": "Some of these results are doubtful; see the notes after them.", "structure": {"cell": {"a": 5.489, "b": 9.252, "c": 8.826, "beta": 90.64}, "sites": [["Fe", "4a", 0, 0, 0], ["Pa", "4e", 0, 0.3375, 0.25], ["Os", "4e", 0, 0.6739, 0.25], ["O", "8f", 0.1441, 0.1696, 0.6282], ["O", "8f", 0.1505, 0.4803, 0.6296], ["O", "8f", 0.1952, 0.1699, 0.1313]], "relaxed_in": "r²SCAN+U (U = 2.5 eV on Fe)", "starting_structure": "a calculated one from the Alexandria database"}, "values": {"refractive_index_at_long_wavelengths": 2.45, "electronic_permittivity": 5.99, "refractive_index_at_589_nm": 2.66, "refractive_index_at_589_nm_by_polarisation": {"along c": 2.42, "along a": 2.75, "along b": 2.78}, "birefringence_at_long_wavelengths": 0.293, "birefringence_at_589_nm": 0.359, "abbe_number": null, "onset_of_direct_absorption_at_1_per_μm_eV": 2.74, "onset_above_band_gap_eV": 1.66, "onset_of_direct_absorption_at_10_per_μm_eV": 2.85, "direct_absorption_at_589_nm_per_μm": 0, "efficiency_of_an_ideal_solar_cell_0.5_μm_thick_by_direct_absorption_percent": 2.7}, "ground_state": {"method": "r²SCAN+U", "program": "dft", "energy_above_hull_meV_per_atom": 156, "magnetic_order": "ferrimagnetic"}, "notes_on_the_results": {"notes": ["Every transition is moved up by 0.84 eV, which makes the least direct gap 2.53 eV, as in HSE06. The band gap in HSE06 is 1.08 eV, and without a phonon or the flip of a spin nothing is absorbed between the two.", "The transition across r²SCAN+U's least direct gap, at a point near k = (0.29, 1, −0.49), is weak: its Kane energy 2|p|²/m is 0.03 eV, as a mean over polarisations. The first transition at that point whose mean Kane energy is 1 eV or more lies 2.15 eV higher.", "Some polarisation reaches 1 per μm at 2.71 eV, and at 2.85 eV all of them do, a spread of 0.13 eV. The first polarisation lies at 12° from a and the last at 3° from c, 82° apart.", "Up to 10 eV, the mean ε₂, smoothed by 0.1 eV, has peaks of 6.2 at 3.8 eV and 5.3 at 9.5 eV.", "The mean index rises by 0.2623 from 656 to 486 nm, for an Abbe number of 6.3, which doesn't count, since the crystal absorbs at or near those wavelengths.", "Sunlight (AM1.5G) offers 44.7 mA/cm² above the band gap of 1.08 eV, of which a film 500 nm thick on a mirror, with no reflection at its front, absorbs 4.1 by direct transitions. With only the radiative loss of a perfect absorber with that gap, a film's efficiency would be 2.7%.", "In a magnet one shift for all transitions is crude, and those within an ion's own shell, which colour many such crystals, are missing. With Pa, spin–orbit coupling could lower the edge by anything from almost nothing to about 1.2 eV, and no value from this spectrum is corrected for that. If p, d or f levels of Pa and Os form a band edge, spin–orbit coupling mixes them, which can brighten a weak or forbidden transition, though not one that parity forbids, and can shrink the spread between polarisations. r²SCAN+U misplaces the f levels of Pa, so the transitions from or to them are unreliable.", "HSE06 can hold up moments and open a false gap in a compound of a 4d or 5d metal that is really a metal, as many ruthenates and molybdates are.", "The remaining notes are on the crystal's structure and ground state.", "The crystal's relaxation began in space group P-31c with 18 atoms in the primitive cell, and didn't keep that symmetry.", "The crystal has moments on Os, which has no U, and in our tests on such compounds the gap in r²SCAN+U was typically a third of HSE06's."]}, "run_times": {"this_property": ["HSE06 single point with band energies (18 atoms, 32 k-points, bands at 7 k-points, spin-polarised): 8.9 min on 16 vCPUs (AMD EPYC).", "r²SCAN+U single point with independent-particle optics, 2 runs (18 atoms, 180 k-points, spin-polarised): 2.1 min (1 k-point for the optics, 70 empty bands) and 41 min (95 empty bands, k·p interpolation between the k-points) on 16 vCPUs (Intel Xeon).", "Together these used 14 vCPU-hours."]}}